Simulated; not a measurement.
{"formula": "TaNb2Te6", "space_group": "C2/m", "property": "relaxed structure and formation energy", "method": {"name": "r²SCAN+rVV10", "program": "dft", "known_error": "On layered crystals in our tests, it missed measured formation enthalpies by 0.08 eV per atom and volumes by 1.9% on average. Its competing phases and elements may have used any of our builds. Put on one zero, their energies agreed within 0.13 meV per atom in nine of ten, but about one magnetic run in fifty ended in another state."}, "notes": ["A learned potential took the relaxation's first steps, and DFT finished it. No distortion of lower symmetry was looked for, except any that an order of spins or orbitals brings, so the crystal may be unstable against one.", "The values with spin–orbit coupling rest on a further run, with no atom moved. All the others leave it out.", "The hull is built from a list of measured and predicted phases of these elements, in the same method. Most of those were relaxed by a learned potential and then loosely by DFT, which in a few left the potential's cell as it was.", "In our tests the cohesive energies of 22 transition metals missed by 0.4 eV per atom on average, and a compound carries its elements' errors in proportion.", "The states at the Fermi level are averaged over about 0.1 eV.", "A label such as Te1 counts that element's sites, in the structure's order.", "The formation energy is relative to bcc Ta, bcc Nb and trigonal Te."], "values": {"formation_energy_eV_per_atom": -0.482, "energy_above_hull_meV_per_atom": 28, "cohesive_energy_eV_per_atom": 4.58, "band_gap_eV": 0.0, "states_at_fermi_level_per_eV_per_atom": 0.5, "unenhanced_sommerfeld_coefficient_mJ_per_K2_per_mol_of_atoms": 1.19, "density_g_per_cm3": 7.69, "volume_Å3_per_atom": 27.19, "magnetic_order": "none", "formation_energy_with_spin_orbit_eV_per_atom": -0.479, "band_gap_with_spin_orbit_eV": 0.0, "states_at_fermi_level_with_spin_orbit_per_eV_per_atom": 0.5, "dimensions_of_bonding": 2, "is_polar": false, "nearest_neighbours_Å": {"Nb–Te": 2.75, "Ta–Te": 2.78}, "neighbours": {"Ta": "6 Te (4 at 2.78 and 2 at 2.79 Å) and 2 Ta at 3.69 Å [TaTe₆ octahedron, angles 83 to 97°]", "Nb": "6 Te at 2.75 to 2.90 Å and 2 Nb at 3.32 Å [NbTe₆ octahedron, angles 80 to 106°]", "Te1": "1 Ta at 2.79 Å and 2 Nb at 2.83 Å", "Te2": "3 Nb (1 at 2.75 and 2 at 2.79 Å)", "Te3": "2 Ta at 2.78 Å and 1 Nb at 2.90 Å"}, "shortest_distances_of_other_pairs_Å": {"Ta–Nb": 3.9}, "lowest_mixture_of_other_formulas": [{"formula": "NbTe2", "space_group": "C2/m", "share_of_atoms": 0.667, "formation_energy_eV_per_atom": -0.547, "structure_is_from": "the Materials Project"}, {"formula": "TaTe2", "space_group": "C2/m", "share_of_atoms": 0.333, "formation_energy_eV_per_atom": -0.428, "structure_is_from": "the Materials Project"}], "energy_above_that_mixture_meV_per_atom": 25}, "structure": {"cell": {"a": 15.104, "b": 3.692, "c": 9.48, "beta": 112.24}, "sites": [["Ta", "2a", 0, 0, 0], ["Nb", "4i", 0.3213, 0, 0.6439], ["Te", "4i", 0.0276, 0, 0.3081], ["Te", "4i", 0.3158, 0, 0.3507], ["Te", "4i", 0.3562, 0, 0.9663]], "relaxed_in": "r²SCAN+rVV10", "before_relaxation": {"source": "a calculated one from the Alexandria database", "space_group": "C2/m", "cell": {"a": 15.559, "b": 3.678, "c": 9.699, "beta": 114.25}, "sites": [["Ta", "2a", 0, 0, 0], ["Nb", "4i", 0.3232, 0, 0.6463], ["Te", "4i", 0.0278, 0, 0.3053], ["Te", "4i", 0.3137, 0, 0.3546], ["Te", "4i", 0.3572, 0, 0.9639]]}}, "notes_on_the_results": {"notes": ["Through its 6 Te, Ta shares edges with 2 Ta and 4 Nb. Through its 6 Te, Nb shares edges with 2 Ta and 4 Nb.", "The strongest bonds, judged by their lengths, form layers, and the shortest contact between those is Te–Te at 3.84 Å.", "The crystal lies 28 meV per atom above another structure of this formula, one built by analogy with a form of MnNb₂Te₆, in space group Cm. That structure has a formation energy of −0.511 eV per atom and 26.7 Å³ per atom, and is listed with 9 atoms in its primitive cell. On its own mesh of k-points, that structure's gap is zero in r²SCAN+rVV10.", "No lower state came from starting with parallel or opposed spins. The first, coarse run had moments, which died in the relaxation."]}, "run_times": {"relaxation_and_ground_state": ["The learned potential PET-MAD, first guess at the structure, which DFT may not use (9 atoms): 15 s on 4 vCPUs (AMD EPYC).", "r²SCAN+rVV10 single point, 4 runs (9 atoms): from 14 s (144 k-points, light settings) to 19 s (160 k-points, light settings) on 4 vCPUs (Intel Xeon), summing to 70 s.", "r²SCAN+rVV10 single point, 8 runs (spin-polarised, light settings): from 6 s (9 atoms, 144 k-points) to 40 s (18 atoms, 80 k-points) on 16 vCPUs, summing to 2.0 min.", "r²SCAN+rVV10 relaxation, 3 runs (9 atoms): from 25 s (144 k-points, spin-polarised, 9 steps) to 64 s (441 k-points, 6 steps) on 16 vCPUs, summing to 2.0 min.", "r²SCAN+rVV10 single point with band energies (9 atoms, 225 k-points, bands at 268 k-points): 42 s on 16 vCPUs (Intel Xeon).", "r²SCAN+rVV10 single point with density of states (9 atoms, 81 k-points, 648-point k-mesh for the density of states): 10 s on 16 vCPUs (AMD EPYC).", "r²SCAN+rVV10+SOC single point with density of states (9 atoms, 81 k-points, 648-point k-mesh for the density of states): 33 s on 16 vCPUs (Intel Xeon).", "Together these used 93 vCPU-minutes."]}}